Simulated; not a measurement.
{"formula": "HfCoRhIn", "space_group": "F-43m", "property": "optical response and colour of a metal", "method": {"name": "r²SCAN", "program": "dft", "known_error": "In our tests on 21 metals, its reflectance near 633 nm missed the measured one by 4 percentage points in the median, but by 19 to 28 in copper, TiN and AuAl₂, and in an earlier test by 38 in VN."}, "notes": ["The spectrum is that of independent particles, without local fields or spin–orbit coupling. The free electrons' damping isn't calculated, but taken as 0.1 eV. The transitions between bands are smeared by 0.1 eV, and their lifetimes, which would smooth peaks and dips, are left out.", "A reflectance is a flat surface's at normal incidence, and the colour is that of its mirror reflection in daylight. They and ε are means over polarisations. The film is free-standing and has that mean ε, and the sunlight is AM1.5G. The sphere is far smaller than the wavelength, and a value for a range is a mean over photon energy. The dip is the lowest clear local minimum from 390 to 750 nm, and its place is only rough.", "These are the figures of the magnetic order that is given, and can change much with that order. The plasma energy and colour can be far off if the moments are false. Its magnetic order, with its orbitals, has less symmetry than the structure, and so adds to any difference between polarisations. Domains, or warmth, would average that part out.", "The lowest plasmon is taken as the first energy at which ε₁ rises through zero with an ε₂ under 2, or under 5 if that zero is sharp. The strongest peak of energy loss can lie far higher. Over 8 eV ε₁ often grazes zero, so the plasmon can be many eV wide, and another zero could have counted. Its energy hasn't been tested against measurement.", "The remaining notes are on the crystal's structure and ground state.", "r²SCAN can give a metal moments that are too large, or that the real one lacks, and can choose the wrong order."], "structure": {"cell": {"a": 6.36}, "sites": [["Hf", "4a", 0, 0, 0], ["Co", "4c", 0.25, 0.25, 0.25], ["Rh", "4d", 0.75, 0.75, 0.75], ["In", "4b", 0.5, 0.5, 0.5]], "relaxed_in": "r²SCAN", "starting_structure": "a calculated one from the Alexandria database"}, "values": {"unscreened_plasma_energy_of_free_electrons_eV": 3.58, "polarisation_of_plasmon_and_onset": "in the direction in which the crystal conducts best", "lowest_plasmon_eV": 13.96, "interband_onset_eV": null, "reflectance_percent": {"450 nm": 42, "550 nm": 47, "633 nm": 45, "650 nm": 45}, "permittivity_at_633_nm": {"ε1": 8.0, "ε2": 16}, "dip_in_reflectance": {"wavelength_nm": 600, "reflectance_percent": 44}, "interband_ε2": {"0.5 eV": 37, "0.75 eV": 13, "1 eV": 20, "1.25 eV": 21, "1.5 eV": 21, "2 eV": 15, "3 eV": 14, "5 eV": 11}, "colour_CIELAB": {"L*": 74, "a*": -5, "b*": 3, "C*": 6}, "sunlight_absorbed_by_an_opaque_piece_percent": 51, "daylight_through_a_10_nm_film_percent": 25, "width_of_hyperbolic_range_eV": null, "absorption_of_a_small_sphere_in_water_um2_per_um3": {"400 to 700 nm": 12, "700 to 1350 nm": 5.4}, "mean_interband_ε2_from_800_to_2500_nm": 20}, "ground_state": {"method": "r²SCAN", "program": "dft", "energy_above_hull_meV_per_atom": 0, "magnetic_order": "antiferromagnetic"}, "notes_on_the_results": {"notes": ["The free electrons' plasma energy is 3.58 eV (3.7 along a, 3.7 along b and 3.3 along c). The plasmon is given for light polarised in the direction in which the crystal conducts best. That polarisation's ε₁ first rises through zero at 0.79 eV, but with an ε₂ of 16 that is too damped to count as a plasmon. The lowest zero that is sharp, or has little loss, is the plasmon at 13.96 eV.", "Up to 8 eV, the mean ε₂ of the transitions between bands has local peaks of 22 at 1.4 eV and 16 at 4.4 eV. For light polarised in the direction in which the crystal conducts best, the ε₂ of the transitions between bands is already over 1 at 0.3 eV, the lowest energy that is looked at, so no onset is given. A clear window, in which it stays under 1 just above the plasmon, is looked for only where the plasmon lies under 5 eV.", "At 633 nm, depending on the polarisation, the reflectance runs from 43 to 46%, a contrast of 3 points.", "The absorption of a small sphere of it in water has no strong, clear peak between 0.5 and 5 eV, but rises to 46 μm² per μm³ by 5 eV. The sphere's plasmon needs ε₁ near −3.5 and a small ε₂.", "The order of its spins splits polarisations that the structure makes alike, so its contrast between polarisations and any hyperbolic range may owe something to that order, and aren't given as values."]}, "run_times": {"this_property": ["r²SCAN single point with independent-particle optics (8 atoms, 640 k-points, 320-point k-mesh for the optics, 144 bands, k·p interpolation between the k-points, spin-polarised): 3.5 min on 4 vCPUs (AMD EPYC)."]}}